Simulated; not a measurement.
{"material": "amorphous SiO₂/largely crystalline HfO₂ with an oxide layer of Li, at 10.9×10¹⁴ cations/cm²", "family": "thinner and thicker dipole layers between amorphous silica and largely crystalline hafnia", "design": {"dopant": "Li", "codopant": null, "share": 50, "cations": 12}, "added_cations_1e14_per_cm2": {"Li": 10.88}, "method": "Learned potentials made this structure. NEP89 quenched the two films, and PET-MAD relaxed them, and then, with every mass set to 25 u, melted the middle of the stack at 5000 K, held it at 3200 K for 4.5 ps, cooled it to 1400 K in 9 ps and then to 100 K, and relaxed it. r²SCAN at 500 eV (PAW, Γ point, dipole correction) then relaxed it for up to 12 steps, towards 0.12 eV/Å. Atoms tagged 0 stayed where the potentials put them, and those tagged 2 moved as one body. The undoped stacks' and crystalline oxides' values were calculated beforehand in the DFT code, with the same PAW files. A threshold shift is the vacuum step of a blank, which is the same stack with a layer of HfO₂, less this stack's. The blank's layer has as many cations as this one. What HSE06 adds to the blank is taken from a blank with eight. No cell was tested for whether bonds still join the silica to the hafnia.", "check_against_measurements": "At this dose the method failed its check. With La, Al and Y, mean shifts from the blank were 0.37 V off, where predicting no shift gives 0.29, though the three came out in the measured order. From the stack with no layer, which wasn't the check's zero, they were 0.20 V off. The measured values were interpolated or scaled from other doses, and the other elements and quantities are unchecked at this one. No measured shift was compared for Li.", "limits": "There is no silicon channel, gate metal or fixed charge, and the layer was put at the interface by hand. The potentials have no explicit long-range electrostatics. PET-MAD's energies favour large dipoles more than r²SCAN's do, so it probably exaggerates differences between layers. The slab's free faces can set its gap. The melt's height is fixed by an assumed volume for each oxide, which the added thickness mostly repeats.", "note": "This is one small glass. Its step scatters from glass to glass by 0.6 to 1.2 V, depending on the layer, so only the mean of many is a prediction. A state's shares are as the DFT code divides it among the atoms, and another division would give other shares.", "zero_of_the_shifts": "The blank only adds HfO₂ to HfO₂, which should shift nothing, yet its vacuum step lies 0.41 ± 0.05 V from that of the stack with no layer, for an unknown cause. So the zero of these shifts is unsure by about that much, and those from the blank were mostly more negative than the measured ones.", "threshold_shift_of_all_cells_V": {"mean": -1.073, "standard_error": 0.085, "cells": 125, "mean_from_the_stack_with_no_layer": -0.671}, "r2SCAN": {"vacuum_step_hafnia_less_silica_eV": 0.052, "slab_gap_eV": 4.146, "highest_filled_state_shares": {"Si": 0.0, "O": 0.95, "Hf": 0.04, "Li": 0.0}, "lowest_empty_state_shares": {"Si": 0.0, "O": 0.46, "Hf": 0.53, "Li": 0.0}, "threshold_shift_V": -2.634, "largest_force_left_eV_per_angstrom": 0.251, "dopants": {"Li": {"effective_coordination_number": 3.17, "oxygen_bond_angstrom": 1.947, "share_of_its_oxygens_on_Si": 0.5, "share_of_its_oxygens_on_Hf": 0.65}}, "Si_O_Si_bridges": 40, "oxygens_on_one_Si": 16, "O_O_bonds": 0}, "structure_from_the_learned_potentials": {"cell_angstrom": [10.5, 10.5, 28.0], "elements": "Si O O O O O Si O O O O O Si Si O Si O O O Si O O O Si O Si Si Si O O Si Si O Si Si Si O O O Si Si O Si O O Si O O O O O Si O Si O O O O Si O Si O Si O O O O O O O O O O O O O O O Hf Hf O O O O O Hf Hf Hf Hf O O O O O O O Hf O Hf Hf O Hf O Hf Hf O O O O O Hf O O O O O O Hf O O O Hf O O Hf Hf O Hf O O Hf O Hf Hf O Hf O O O O O O Hf Hf Li Li Li Li O Li Li Li O Li Li Li Li O O O O Li", "tags": "110111110011111110000100100001110110001000001000001010101010001011100111111222121221212111212211212222212221112112122112121111122212212211122211111111111111111111", "positions_angstrom": [[9.336, 1.478, 11.562], [3.004, 5.278, 13.368], [5.498, 1.942, 7.847], [5.7, 5.01, 13.842], [7.724, 1.396, 11.228], [3.463, 7.9, 10.143], [2.489, 6.769, 9.549], [10.155, 9.391, 16.77], [8.62, 5.064, 6.747], [3.021, 6.167, 8.054], [2.77, 0.567, 12.106], [6.671, 3.753, 11.646], [9.367, 8.873, 12.171], [6.72, 2.248, 12.253], [5.752, 7.835, 14.123], [1.362, 8.073, 13.721], [8.756, 8.1, 10.85], [2.45, 4.68, 5.844], [6.457, 4.384, 8.076], [3.416, 8.642, 6.308], [3.221, 0.674, 7.487], [8.232, 5.942, 9.296], [1.993, 8.897, 7.104], [6.089, 3.212, 7.025], [9.644, 5.632, 11.567], [8.752, 9.887, 7.369], [2.376, 6.126, 6.539], [6.188, 8.374, 7.859], [5.011, 3.895, 6.021], [3.901, 1.385, 9.909], [3.244, 4.891, 11.831], [3.716, 1.703, 11.544], [9.232, 0.253, 6.07], [6.112, 5.13, 12.269], [8.497, 6.427, 10.84], [0.744, 7.982, 7.631], [3.233, 3.182, 7.84], [9.786, 8.64, 7.542], [1.051, 7.492, 9.154], [7.53, 5.58, 7.863], [8.826, 3.444, 6.649], [0.48, 1.343, 7.687], [0.002, 1.269, 6.128], [3.533, 9.895, 5.278], [2.289, 5.549, 10.649], [3.462, 3.5, 6.241], [7.404, 2.807, 6.177], [4.726, 8.61, 7.242], [8.807, 0.345, 8.689], [3.287, 2.171, 5.334], [6.942, 9.862, 15.266], [3.953, 1.818, 8.389], [0.362, 8.318, 12.451], [2.821, 0.724, 5.881], [3.197, 3.26, 11.637], [9.991, 2.781, 5.721], [5.236, 1.602, 12.159], [9.069, 2.975, 8.191], [7.218, 8.41, 14.58], [6.768, 6.92, 7.441], [9.789, 1.638, 8.748], [0.836, 6.633, 6.701], [6.794, 0.779, 16.06], [7.237, 9.408, 7.195], [8.234, 8.774, 13.299], [10.228, 1.933, 10.242], [7.067, 6.329, 11.698], [3.229, 7.18, 5.627], [1.272, 0.677, 5.367], [1.305, 9.34, 14.723], [6.067, 8.69, 9.422], [9.721, 10.415, 11.758], [0.715, 6.873, 14.6], [9.328, 4.015, 17.427], [7.244, 4.558, 16.39], [10.065, 5.327, 22.673], [2.008, 5.333, 22.712], [7.576, 3.585, 20.904], [9.236, 2.525, 14.631], [0.86, 0.077, 22.293], [3.988, 9.082, 19.022], [10.103, 3.577, 20.715], [2.01, 8.826, 22.712], [8.209, 1.563, 16.139], [4.81, 5.339, 22.654], [6.159, 9.572, 18.968], [3.441, 8.832, 21.178], [0.042, 2.747, 18.29], [4.144, 6.703, 14.484], [6.303, 0.376, 17.584], [4.812, 1.838, 22.656], [4.658, 5.76, 16.232], [10.102, 7.079, 20.716], [4.851, 7.084, 20.695], [9.6, 4.535, 14.641], [8.652, 2.082, 19.075], [8.693, 5.335, 21.2], [2.599, 0.232, 16.596], [8.693, 1.835, 21.2], [0.861, 7.08, 22.294], [7.578, 7.087, 20.904], [6.101, 0.087, 22.287], [4.81, 8.836, 22.652], [2.414, 10.392, 18.505], [0.862, 3.578, 22.294], [2.322, 0.079, 20.894], [4.85, 3.582, 20.699], [1.829, 8.293, 18.274], [10.377, 6.492, 17.262], [5.606, 3.48, 17.889], [6.103, 3.586, 22.287], [3.54, 3.288, 16.356], [3.343, 1.666, 19.051], [7.25, 5.336, 22.717], [1.624, 3.864, 18.157], [2.325, 3.582, 20.897], [10.066, 8.835, 22.672], [0.954, 7.911, 16.473], [2.886, 7.916, 13.229], [2.012, 1.828, 22.712], [0.614, 0.775, 18.254], [6.103, 7.086, 22.284], [8.025, 7.292, 15.427], [10.336, 0.917, 14.246], [5.464, 3.905, 15.795], [8.945, 5.636, 16.127], [5.863, 7.84, 17.976], [3.442, 1.831, 21.18], [7.253, 1.838, 22.722], [7.575, 0.088, 20.906], [7.561, 3.7, 18.403], [7.25, 8.838, 22.718], [3.441, 5.334, 21.18], [3.606, 3.568, 18.364], [2.322, 7.082, 20.893], [8.693, 8.837, 21.198], [3.053, 7.567, 16.067], [9.774, 2.655, 12.526], [3.59, 5.542, 18.958], [4.849, 0.085, 20.699], [10.07, 1.828, 22.668], [10.101, 0.075, 20.713], [3.982, 7.213, 17.881], [0.636, 0.41, 15.989], [10.303, 3.967, 11.254], [7.46, 7.105, 18.892], [1.122, 0.389, 12.975], [3.873, 1.418, 15.966], [5.63, 1.801, 15.538], [5.272, 7.303, 10.599], [10.313, 5.691, 13.343], [7.484, 9.752, 10.128], [8.054, 8.932, 19.142], [9.464, 10.115, 18.496], [4.178, 9.298, 9.183], [0.616, 6.903, 19.118], [1.712, 3.762, 16.184], [8.047, 5.393, 19.158], [0.347, 2.424, 16.218], [7.418, 2.286, 13.677], [4.732, 5.511, 11.445], [3.045, 9.095, 11.766]]}, "structure_after_r2SCAN": {"cell_angstrom": [10.5, 10.5, 28.0], "elements": "Si O O O O O Si O O O O O Si Si O Si O O O Si O O O Si O Si Si Si O O Si Si O Si Si Si O O O Si Si O Si O O Si O O O O O Si O Si O O O O Si O Si O Si O O O O O O O O O O O O O O O Hf Hf O O O O O Hf Hf Hf Hf O O O O O O O Hf O Hf Hf O Hf O Hf Hf O O O O O Hf O O O O O O Hf O O O Hf O O Hf Hf O Hf O O Hf O Hf Hf O Hf O O O O O O Hf Hf Li Li Li Li O Li Li Li O Li Li Li Li O O O O Li", "tags": "110111110011111110000100100001110110001000001000001010101010001011100111111222121221212111212211212222212221112112122112121111122212212211122211111111111111111111", "positions_angstrom": [[9.374, 1.324, 11.68], [3.114, 5.122, 13.226], [5.498, 1.942, 7.847], [5.754, 4.862, 13.508], [7.733, 1.157, 11.512], [3.495, 7.894, 10.096], [2.488, 6.782, 9.536], [10.307, 9.013, 16.333], [8.62, 5.064, 6.747], [3.021, 6.167, 8.054], [2.824, 0.504, 12.07], [6.842, 3.64, 11.386], [9.583, 8.693, 12.001], [6.744, 2.26, 12.264], [5.987, 7.594, 13.979], [1.599, 7.938, 13.415], [8.805, 8.058, 10.688], [2.45, 4.68, 5.844], [6.457, 4.384, 8.076], [3.416, 8.642, 6.308], [3.221, 0.674, 7.487], [8.341, 5.899, 9.214], [1.993, 8.897, 7.104], [6.089, 3.212, 7.025], [9.554, 5.612, 11.576], [8.752, 9.887, 7.369], [2.376, 6.126, 6.539], [6.188, 8.374, 7.859], [5.011, 3.895, 6.021], [3.961, 1.298, 9.882], [3.234, 4.784, 11.671], [3.71, 1.675, 11.492], [9.232, 0.253, 6.07], [6.14, 4.991, 11.946], [8.491, 6.412, 10.745], [0.744, 7.982, 7.631], [3.233, 3.182, 7.84], [9.786, 8.64, 7.542], [1.056, 7.505, 9.147], [7.53, 5.58, 7.863], [8.826, 3.444, 6.649], [0.48, 1.343, 7.687], [0.002, 1.269, 6.128], [3.533, 9.895, 5.278], [2.251, 5.553, 10.598], [3.462, 3.5, 6.241], [7.404, 2.807, 6.177], [4.726, 8.61, 7.242], [8.807, 0.345, 8.689], [3.287, 2.171, 5.334], [7.28, 9.559, 15.106], [3.953, 1.818, 8.389], [0.584, 8.086, 12.116], [2.821, 0.724, 5.881], [3.058, 3.17, 11.447], [9.991, 2.781, 5.721], [5.205, 1.738, 12.162], [9.069, 2.975, 8.191], [7.477, 8.102, 14.434], [6.768, 6.92, 7.441], [9.789, 1.638, 8.748], [0.836, 6.633, 6.701], [6.853, 0.407, 15.885], [7.237, 9.408, 7.195], [8.536, 8.43, 13.182], [10.119, 1.907, 10.284], [6.972, 6.296, 11.412], [3.229, 7.18, 5.627], [1.272, 0.677, 5.367], [1.493, 9.348, 14.177], [6.07, 8.685, 9.421], [9.878, 10.267, 11.63], [0.973, 6.795, 14.356], [9.52, 3.422, 16.942], [7.446, 4.154, 16.01], [10.293, 4.841, 22.267], [2.236, 4.847, 22.306], [7.804, 3.099, 20.498], [9.319, 2.478, 14.748], [1.088, -0.409, 21.887], [4.202, 8.543, 18.581], [10.331, 3.09, 20.31], [2.237, 8.34, 22.306], [8.102, 1.437, 16.094], [5.038, 4.853, 22.248], [6.41, 9.087, 18.686], [3.669, 8.345, 20.772], [0.32, 2.373, 18.009], [4.346, 6.456, 14.3], [6.378, -0.047, 17.382], [5.039, 1.352, 22.25], [4.951, 5.37, 15.939], [10.33, 6.593, 20.31], [5.079, 6.597, 20.29], [9.832, 4.469, 14.587], [8.907, 1.593, 18.713], [8.921, 4.848, 20.794], [2.749, -0.2, 16.205], [8.921, 1.348, 20.794], [1.089, 6.593, 21.889], [7.806, 6.6, 20.499], [6.329, -0.399, 21.882], [5.038, 8.35, 22.246], [2.663, 9.972, 18.108], [1.09, 3.092, 21.889], [2.55, -0.407, 20.488], [5.078, 3.096, 20.293], [1.692, 8.195, 18.154], [10.71, 6.101, 17.088], [5.827, 2.95, 17.415], [6.331, 3.1, 21.881], [3.749, 2.95, 15.864], [3.574, 1.256, 18.67], [7.478, 4.85, 22.311], [1.864, 3.515, 17.77], [2.553, 3.096, 20.491], [10.294, 8.349, 22.266], [1.166, 7.575, 16.303], [3.156, 7.747, 13.033], [2.24, 1.342, 22.306], [0.852, 0.443, 17.864], [6.331, 6.6, 21.878], [8.235, 6.978, 15.306], [10.058, 0.687, 14.091], [5.75, 3.403, 15.302], [9.066, 5.37, 16.148], [6.275, 7.341, 17.682], [3.67, 1.345, 20.774], [7.481, 1.352, 22.316], [7.802, -0.398, 20.5], [7.756, 3.11, 17.962], [7.478, 8.352, 22.312], [3.669, 4.848, 20.774], [3.841, 3.099, 17.881], [2.55, 6.596, 20.487], [8.92, 8.351, 20.792], [3.282, 7.218, 15.969], [9.696, 2.593, 12.589], [3.908, 5.007, 18.61], [5.077, -0.402, 20.293], [10.298, 1.342, 22.262], [10.329, -0.411, 20.307], [4.475, 6.62, 17.567], [0.741, 0.078, 15.627], [10.067, 3.899, 11.286], [7.794, 6.664, 18.593], [1.121, 0.202, 12.839], [3.864, 1.038, 15.391], [5.652, 1.243, 15.218], [5.28, 7.235, 10.513], [10.292, 5.704, 13.316], [7.511, 9.647, 10.229], [8.344, 8.482, 18.765], [9.845, 9.654, 18.24], [4.187, 9.334, 9.182], [0.953, 6.575, 18.864], [1.902, 3.523, 15.791], [8.339, 4.895, 18.6], [0.638, 2.103, 15.854], [7.234, 2.575, 13.755], [4.731, 5.263, 11.136], [3.283, 9.109, 11.746]]}, "run_times": ["melt and quench of 2 cells with the learned potential PET-MAD, 64 runs (162 atoms): 2,382 to 5,534 s each on 4 vCPUs (AMD EPYC, Intel Xeon).", "r²SCAN relaxation, 125 runs (162 atoms): 84 to 815 s each on 16 vCPUs (AMD EPYC, Intel Xeon).", "HSE06 single point, 4 runs (162 atoms): 413 to 590 s each on 16 vCPUs (AMD EPYC)."]}